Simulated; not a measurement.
{"formula": "V3Ni2Ir3", "space_group": "Immm", "property": "Mössbauer parameters", "of": {"nucleus": "193Ir"}, "method": {"name": "r²SCAN", "program": "dft", "known_error": "These runs use the DFT code's usual PAW data, as the ground state did."}, "notes": ["The hyperfine field rests on the calculated magnetic order, leaves out its orbital and dipolar parts, which can be as large, and isn't given as a value. It has hardly been tested at this nucleus, and may be several times off.", "Spin–orbit coupling is left out, which can move the gradients at and beside Ir. In our tests it moved some heavy elements' by next to nothing, and Bi's in Bi₂Se₃ by over half.", "The gradients are those of the magnetic state, whose order, uneven filling of the orbitals or slight distortion can give a site a gradient or an asymmetry that the structure's symmetry forbids.", "Where the asymmetry is near 1, the signs and Vzz's axis say little.", "The remaining notes are on the crystal's structure and ground state.", "r²SCAN can give a metal moments that are too large, or that the real one lacks, and can choose the wrong order."], "caution": "The crystal's structure or ground state is in some doubt; see the notes after the results.", "values": {"sites": {"Ir1": {"isomer_shift_mm_per_s": 1.27, "quadrupole_splitting_mm_per_s": 1.35, "Vzz_1e21_V_per_m2": 7.93, "asymmetry": 0.83, "Vzz_axis": "along a", "contact_hyperfine_field_T": null}, "Ir2": {"isomer_shift_mm_per_s": 1.37, "quadrupole_splitting_mm_per_s": 2.01, "Vzz_1e21_V_per_m2": 12.4, "asymmetry": 0.56, "Vzz_axis": "along a", "contact_hyperfine_field_T": null}}, "mean_isomer_shift_mm_per_s": 1.33}, "structure": {"cell": {"a": 3.589, "b": 3.763, "c": 15.271}, "sites": [["V", "2a", 0, 0, 0], ["V", "4j", 0.5, 0, 0.3667], ["Ni", "4i", 0, 0, 0.2514], ["Ir", "2c", 0.5, 0.5, 0], ["Ir", "4j", 0.5, 0, 0.1289]], "relaxed_in": "r²SCAN", "starting_structure": "a calculated one from the Alexandria database"}, "ground_state": {"method": "r²SCAN", "program": "dft", "energy_above_hull_meV_per_atom": 70, "magnetic_order": "antiferromagnetic", "kind_of_order_is_decided_in_this_method": false}, "notes_on_the_results": {"notes": ["The parameters are for atoms at rest. Velocities are for the γ ray of 73 keV. The splitting has the sign of eQVzz, for the ground level's tabulated quadrupole moment Q of +751 mb (Stone, IAEA, INDC(NDS)-0833, 2021). A site's number counts its element's sites in the structure's order.", "At Ir1 the calculation gives a contact hyperfine field of size 39.6 T.", "At Ir2 the calculation gives a contact hyperfine field of size 29.4 T.", "By Löwdin's projections in the DFT code, Ir1's d orbitals hold 7.95 electrons, and dxy + dx²−y² − (dxz + dyz)/2 − dz² is −0.06, with z along the axis of Vzz; Ir2's d orbitals hold 8.00 electrons, and dxy + dx²−y² − (dxz + dyz)/2 − dz² is −0.02, with z along the axis of Vzz. These counts move charge from anions to cations, so they compare only between sites with like neighbours, and to about 0.03 electron. A positive imbalance makes Vzz more positive, but uneven p orbitals, which aren't counted, often outweigh it.", "The isomer shift is against Ir metal, from the density at the nucleus by a straight line that is fitted to the measured shifts of 7 sites. So few sites make the known error itself unsure, and five of them are complex ions, which we calculated in salts of our own choice.", "The remaining notes are on the crystal's structure and ground state.", "The magnetic order is undecided, since the lowest states are too close to rank with confidence."]}, "run_times": {"this_property": ["r²SCAN single point with electric field gradients (16 atoms, 864 k-points, spin-polarised): 73 s on 16 vCPUs (Intel Xeon).", "r²SCAN single point with electric field gradients on a coarser k-mesh as a check (16 atoms, 462 k-points, spin-polarised): 50 s on 16 vCPUs (Intel Xeon).", "r²SCAN single point (16 atoms, 512 k-points, spin-polarised): 2.7 min on 16 vCPUs (AMD EPYC).", "Together these used 76 vCPU-minutes."]}}